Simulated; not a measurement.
{"formula": "Mg5Pd2ZnIn2", "space_group": "P4/mbm", "property": "Bader charges", "method": {"name": "r²SCAN, with Bader's analysis of the density", "program": "our DFT code", "known_error": "In our tests on over 100 crystals, our DFT code's and VASP's mean charges of an element differed by 0.01 e in the median, and by about 0.3 e at most, in perchlorates, where our DFT code's match a calculation with all the electrons."}, "notes": ["Sites are numbered by element in the order of the structure's list, and are given only where an element's atoms differ by 0.05 e or more.", "A Bader charge is not an oxidation state: in a salt it's usually smaller, and in an alloy it also counts how the atoms share the space.", "Our own script averages the atoms' charges, and gives any maximum of the density on a bond between two like atoms of a non-metal or metalloid to those atoms.", "Electrons between the atoms, as in an electride, count as an atom's unless the density has a maximum there."], "structure": {"cell": {"a": 9.739, "c": 4.119}, "sites": [["Mg", "2c", 0, 0.5, 0.5], ["Mg", "8j", 0.0774, 0.2031, 0.5], ["Pd", "4g", 0.379, 0.879, 0], ["Zn", "2a", 0, 0, 0], ["In", "4g", 0.173, 0.673, 0]], "relaxed_in": "r²SCAN", "starting_structure": "a calculated one from the Alexandria database"}, "values": {"mean_charges_e": {"Mg": 1.44, "Pd": -2.22, "Zn": -1.71, "In": -0.52}, "charges_of_unlike_sites_e": {"Mg1": 1.54, "Mg2": 1.41}, "mean_basin_volumes_Å3": {"Mg": 7.5, "Pd": 31.6, "Zn": 34.8, "In": 29.9}}, "ground_state": {"method": "r²SCAN", "program": "our DFT code", "energy_above_hull_meV_per_atom": 105, "magnetic_order": "none"}, "run_times": {"this_property": ["Our DFT code, r²SCAN single point with Bader charges (20 atoms, 216 k-points): 10 s on 16 vCPUs (AMD EPYC)."]}}